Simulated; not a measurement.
{"material": "amorphous SiO₂/largely crystalline HfO₂ with an oxide layer of 75% Rb and 25% Nb", "family": "dipole layers between amorphous silica and largely crystalline hafnia", "design": {"dopant": "Nb", "codopant": "Rb", "share": 75}, "added_cations_1e14_per_cm2": {"Nb": 1.81, "Rb": 5.44}, "method": "Learned potentials made this structure. NEP89 quenched the two films, and PET-MAD relaxed them, and then, with every mass set to 25 u, melted the middle of the stack at 5000 K, held it at 3200 K for 4.5 ps, cooled it to 1400 K in 9 ps and then to 100 K, and relaxed it. r²SCAN at 500 eV (PAW, Γ point, dipole correction) then relaxed it for up to 12 steps, towards 0.12 eV/Å. Atoms tagged 0 stayed where the potentials put them, and those tagged 2 moved as one body. The undoped stacks' and crystalline oxides' values were calculated beforehand in the DFT code, with the same PAW files. A threshold shift is the vacuum step of a blank, which is the same stack with a layer of HfO₂, less this stack's.", "check_against_measurements": "This method missed its check: for six elements, differences between mean shifts were 0.32 V off, where 0.25 was allowed and predicting no change gives 0.44. That supports a large change's direction, and not its size. The other quantities are unchecked. No measured shift was compared for Nb. No measured shift was compared for Rb.", "limits": "There is no silicon channel, gate metal or fixed charge, and the layer was put at the interface by hand. The potentials have no explicit long-range electrostatics. PET-MAD's energies favour large dipoles more than r²SCAN's do, so it probably exaggerates differences between layers. The slab's free faces can set its gap. The melt's height is fixed by an assumed volume for each oxide, which the added thickness mostly repeats.", "note": "This is one small glass. Its step scatters from glass to glass by 0.6 to 1.2 V, depending on the layer, so only the mean of many is a prediction. A state's shares are as the DFT code divides it among the atoms, and another division would give other shares.", "zero_of_the_shifts": "The blank only adds HfO₂ to HfO₂, which should shift nothing, yet its vacuum step lies 0.26 ± 0.05 V from that of the stack with no layer, for an unknown cause. So the zero of these shifts is unsure by about that much, and those from the blank were mostly more negative than the measured ones.", "threshold_shift_of_all_cells_V": {"mean": -1.664, "standard_error": 0.115, "cells": 126, "mean_from_the_stack_with_no_layer": -1.396}, "r2SCAN": {"vacuum_step_hafnia_less_silica_eV": -3.13, "slab_gap_eV": 2.394, "highest_filled_state_shares": {"O": 0.95, "Si": 0.03, "Hf": 0.0, "Nb": 0.01, "Rb": 0.01}, "lowest_empty_state_shares": {"O": 0.35, "Si": 0.0, "Hf": 0.28, "Nb": 0.36, "Rb": 0.01}, "threshold_shift_V": 1.512, "largest_force_left_eV_per_angstrom": 0.111, "dopants": {"Nb": {"effective_coordination_number": 4.32, "oxygen_bond_angstrom": 1.904, "share_of_its_oxygens_on_Si": 0.5, "share_of_its_oxygens_on_Hf": 0.3}, "Rb": {"effective_coordination_number": 5.05, "oxygen_bond_angstrom": 2.9, "share_of_its_oxygens_on_Si": 0.79, "share_of_its_oxygens_on_Hf": 0.25}}, "Si_O_Si_bridges": 41, "oxygens_on_one_Si": 14, "O_O_bonds": 0}, "structure_from_the_learned_potentials": {"cell_angstrom": [10.5, 10.5, 29.0], "elements": "O O O O Si O Si O O O O O Si O O Si Si Si O Si Si O O O Si O Si O O Si O O O Si O O O O O Si Si O O Si O O O O O Si Si O O O O O O Si Si O Si O O O Si Si O O Si O O Si O O Hf Hf O O O O O O O O O Hf Hf O Hf O Hf Hf Hf Hf O O Hf O Hf O O O O O O O O Hf Hf O Hf Hf Hf O O O Hf O O O O O O Hf O Hf O O O O O O Hf Hf O O O Hf O O O O Hf Hf Nb O O O Rb Rb O O O O Nb Rb Rb O Rb Rb", "tags": "1011000011011110101110010000111011011111000100010111010000001110010100101121121211222112121112222122121112122222112222212112111112122121111222121111111111111111", "positions_angstrom": [[5.327, 5.708, 9.82], [8.443, 6.073, 7.541], [2.24, 3.487, 18.262], [7.428, 7.653, 18.029], [9.724, 2.888, 8.023], [2.887, 0.908, 7.727], [4.263, 3.494, 6.695], [10.034, 6.24, 5.531], [4.033, 7.981, 10.14], [0.712, 0.996, 11.392], [4.219, 4.968, 6.028], [8.939, 6.314, 10.211], [3.624, 1.76, 8.915], [2.643, 1.728, 13.086], [9.473, 4.965, 16.172], [7.697, 0.242, 5.552], [2.0, 1.996, 11.682], [8.454, 5.959, 5.908], [5.055, 1.081, 9.22], [10.082, 3.553, 16.613], [2.526, 3.462, 16.621], [3.634, 6.554, 7.89], [2.22, 6.694, 5.725], [4.28, 4.006, 11.503], [1.938, 1.7, 6.641], [7.77, 4.581, 5.318], [6.352, 8.117, 5.812], [4.83, 7.526, 5.668], [4.638, 6.534, 14.787], [4.268, 6.625, 13.232], [7.631, 4.163, 9.319], [3.028, 2.708, 5.939], [8.909, 8.826, 8.697], [8.74, 5.358, 8.988], [8.655, 2.882, 6.835], [9.161, 1.97, 9.253], [2.473, 9.667, 11.55], [3.463, 2.167, 16.517], [2.851, 1.841, 10.293], [5.911, 0.34, 10.347], [7.491, 9.409, 8.195], [9.236, 10.458, 5.109], [0.541, 7.594, 7.626], [0.86, 9.847, 11.366], [6.641, 9.567, 5.08], [3.904, 3.24, 8.287], [10.012, 4.357, 8.657], [6.73, 9.696, 9.574], [6.643, 8.289, 7.395], [3.931, 6.493, 9.466], [5.612, 4.926, 11.23], [9.235, 3.006, 11.968], [7.672, 0.173, 7.186], [10.479, 9.158, 12.472], [0.144, 10.117, 7.394], [0.609, 8.67, 5.225], [5.844, 3.1, 6.524], [0.024, 8.908, 8.474], [0.727, 7.261, 6.026], [7.322, 1.73, 5.0], [2.831, 4.727, 11.539], [9.148, 2.229, 16.491], [2.718, 5.727, 10.263], [1.306, 0.767, 5.468], [0.179, 10.134, 5.763], [3.858, 8.94, 11.426], [0.671, 2.4, 7.441], [3.23, 4.906, 16.509], [3.73, 6.478, 6.292], [7.495, 7.1, 5.266], [5.045, 10.046, 11.469], [7.357, 3.101, 5.906], [7.41, 5.256, 19.32], [10.183, 1.833, 20.256], [7.373, 7.082, 23.572], [0.947, 3.632, 19.918], [0.711, 9.211, 9.86], [8.521, 1.832, 24.0], [4.993, 0.121, 18.399], [8.847, 3.583, 22.187], [7.77, 0.025, 18.306], [2.505, 0.021, 18.273], [3.271, 5.328, 23.997], [0.874, 3.579, 21.994], [0.834, 8.831, 23.952], [1.192, 0.033, 19.887], [9.072, 1.607, 18.479], [8.522, 8.83, 24.0], [6.185, 3.658, 19.907], [6.122, 3.584, 21.987], [3.652, 8.827, 18.539], [3.685, 1.721, 18.613], [0.992, 7.01, 19.825], [7.374, 3.582, 23.573], [3.277, 8.835, 23.996], [6.081, 8.833, 23.941], [4.713, 8.834, 22.466], [10.08, 3.591, 18.283], [9.965, 8.832, 22.478], [3.276, 1.832, 23.996], [7.495, 8.85, 20.242], [3.593, 3.582, 22.179], [1.631, 3.667, 11.627], [6.799, 5.763, 16.44], [2.2, 8.767, 20.083], [3.597, 7.082, 22.187], [2.395, 7.075, 18.259], [4.712, 1.834, 22.466], [7.376, 0.081, 23.573], [0.832, 1.833, 23.954], [9.964, 1.833, 22.479], [2.126, 3.58, 23.577], [6.355, 0.139, 19.83], [7.458, 2.119, 19.596], [8.846, 7.085, 22.182], [6.076, 5.333, 23.944], [2.126, 7.082, 23.577], [6.123, 7.08, 21.985], [0.875, 7.085, 21.993], [5.002, 5.412, 20.346], [3.596, 0.085, 22.18], [2.243, 1.813, 20.082], [6.826, 4.041, 11.707], [2.131, 0.082, 23.578], [10.213, 8.786, 20.359], [6.296, 7.143, 19.854], [4.98, 6.928, 18.303], [6.749, 8.49, 15.302], [4.852, 3.595, 18.454], [0.829, 5.336, 23.945], [9.971, 7.154, 18.262], [8.519, 5.335, 23.996], [4.71, 5.332, 22.469], [3.618, 5.364, 18.561], [6.08, 1.835, 23.94], [4.971, 8.783, 20.215], [2.25, 5.286, 20.04], [8.365, 5.871, 17.648], [10.282, 10.462, 18.374], [8.849, 0.082, 22.187], [0.875, 0.081, 21.997], [6.124, 0.081, 21.987], [8.919, 8.892, 18.806], [9.96, 5.335, 22.472], [8.079, 2.799, 10.664], [2.924, 5.72, 12.893], [4.201, 8.594, 16.582], [3.992, 8.167, 12.865], [10.115, 5.552, 12.418], [4.197, 0.153, 14.569], [6.94, 1.287, 11.129], [5.537, 6.131, 12.37], [1.048, 3.348, 15.921], [10.28, 5.322, 20.372], [5.705, 7.417, 16.179], [7.969, 8.31, 11.696], [10.282, 1.045, 14.024], [5.017, 1.818, 20.337], [1.684, 7.072, 15.571], [5.656, 3.794, 14.669]]}, "structure_after_r2SCAN": {"cell_angstrom": [10.5, 10.5, 29.0], "elements": "O O O O Si O Si O O O O O Si O O Si Si Si O Si Si O O O Si O Si O O Si O O O Si O O O O O Si Si O O Si O O O O O Si Si O O O O O O Si Si O Si O O O Si Si O O Si O O Si O O Hf Hf O O O O O O O O O Hf Hf O Hf O Hf Hf Hf Hf O O Hf O Hf O O O O O O O O Hf Hf O Hf Hf Hf O O O Hf O O O O O O Hf O Hf O O O O O O Hf Hf O O O Hf O O O O Hf Hf Nb O O O Rb Rb O O O O Nb Rb Rb O Rb Rb", "tags": "1011000011011110101110010000111011011111000100010111010000001110010100101121121211222112121112222122121112122222112222212112111112122121111222121111111111111111", "positions_angstrom": [[5.165, 5.831, 10.008], [8.443, 6.073, 7.541], [1.118, 3.307, 18.195], [6.355, 7.418, 18.036], [9.724, 2.888, 8.023], [2.887, 0.908, 7.727], [4.263, 3.494, 6.695], [10.034, 6.24, 5.531], [3.77, 8.048, 10.086], [0.58, 0.959, 11.438], [4.219, 4.968, 6.028], [8.951, 6.308, 10.2], [3.579, 1.772, 8.927], [2.52, 1.92, 13.043], [8.414, 4.776, 16.129], [7.697, 0.242, 5.552], [1.835, 2.019, 11.626], [8.454, 5.959, 5.908], [5.02, 1.148, 9.3], [8.989, 3.347, 16.536], [1.425, 3.267, 16.557], [3.634, 6.554, 7.89], [2.22, 6.694, 5.725], [3.986, 3.974, 11.404], [1.938, 1.7, 6.641], [7.77, 4.581, 5.318], [6.352, 8.117, 5.812], [4.83, 7.526, 5.668], [3.842, 6.421, 14.8], [3.908, 6.523, 13.205], [7.594, 4.201, 9.289], [3.028, 2.708, 5.939], [8.906, 8.849, 8.739], [8.744, 5.356, 8.974], [8.655, 2.882, 6.835], [9.122, 1.986, 9.249], [2.361, 9.669, 11.746], [2.356, 1.962, 16.488], [2.708, 1.777, 10.258], [5.87, 0.317, 10.363], [7.491, 9.409, 8.195], [9.236, 10.458, 5.109], [0.541, 7.594, 7.626], [0.76, 9.816, 11.394], [6.641, 9.567, 5.08], [3.904, 3.24, 8.287], [10.012, 4.357, 8.657], [6.654, 9.681, 9.542], [6.643, 8.289, 7.395], [3.787, 6.539, 9.466], [5.36, 4.853, 11.305], [9.096, 3.084, 11.903], [7.672, 0.173, 7.186], [10.32, 9.109, 12.453], [0.144, 10.117, 7.394], [0.609, 8.67, 5.225], [5.844, 3.1, 6.524], [0.024, 8.908, 8.474], [0.727, 7.261, 6.026], [7.322, 1.73, 5.0], [2.55, 4.716, 11.341], [8.059, 2.02, 16.43], [2.513, 5.722, 10.083], [1.306, 0.767, 5.468], [0.179, 10.134, 5.763], [3.732, 8.945, 11.42], [0.671, 2.4, 7.441], [2.121, 4.714, 16.432], [3.73, 6.478, 6.292], [7.495, 7.1, 5.266], [4.945, 10.019, 11.444], [7.357, 3.101, 5.906], [6.314, 5.05, 19.328], [9.06, 1.65, 20.194], [6.265, 6.894, 23.52], [-0.171, 3.449, 19.854], [0.732, 9.207, 9.868], [7.413, 1.644, 23.948], [3.897, -0.042, 18.353], [7.739, 3.395, 22.135], [6.663, -0.175, 18.268], [1.405, -0.175, 18.234], [2.163, 5.14, 23.946], [-0.235, 3.391, 21.942], [-0.274, 8.643, 23.901], [0.083, -0.154, 19.828], [7.957, 1.41, 18.405], [7.414, 8.642, 23.948], [5.068, 3.472, 19.857], [5.014, 3.396, 21.936], [2.572, 8.644, 18.486], [2.57, 1.54, 18.559], [-0.089, 6.833, 19.759], [6.266, 3.394, 23.522], [2.169, 8.647, 23.945], [4.973, 8.645, 23.89], [3.605, 8.646, 22.415], [8.958, 3.42, 18.218], [8.857, 8.644, 22.426], [2.168, 1.644, 23.944], [6.4, 8.659, 20.21], [2.484, 3.394, 22.127], [1.37, 3.641, 11.419], [5.797, 5.533, 16.484], [1.099, 8.581, 20.04], [2.489, 6.894, 22.135], [1.316, 6.907, 18.193], [3.604, 1.646, 22.415], [6.268, -0.108, 23.522], [-0.276, 1.645, 23.903], [8.856, 1.645, 22.427], [1.018, 3.392, 23.525], [5.25, -0.043, 19.776], [6.336, 1.935, 19.509], [7.738, 6.897, 22.13], [4.968, 5.145, 23.892], [1.018, 6.894, 23.526], [5.015, 6.892, 21.934], [-0.233, 6.897, 21.941], [3.885, 5.216, 20.31], [2.488, -0.103, 22.128], [1.127, 1.638, 20.028], [6.567, 3.907, 11.598], [1.023, -0.107, 23.527], [9.114, 8.619, 20.318], [5.209, 6.928, 19.819], [3.906, 6.712, 18.28], [5.881, 8.382, 15.489], [3.738, 3.41, 18.407], [-0.279, 5.148, 23.894], [8.897, 6.975, 18.254], [7.411, 5.147, 23.945], [3.602, 5.143, 22.417], [2.508, 5.183, 18.475], [4.972, 1.647, 23.889], [3.876, 8.596, 20.16], [1.141, 5.097, 19.963], [7.353, 5.618, 17.665], [9.18, 10.278, 18.316], [7.741, -0.106, 22.136], [-0.233, -0.107, 21.946], [5.016, -0.107, 21.936], [7.821, 8.704, 18.77], [8.852, 5.147, 22.421], [7.962, 2.806, 10.596], [2.56, 5.73, 12.678], [3.231, 8.409, 16.578], [3.951, 8.07, 12.785], [9.972, 5.542, 12.412], [3.553, -0.048, 14.567], [6.951, 1.198, 11.156], [5.254, 5.841, 12.637], [-0.046, 3.107, 15.852], [9.168, 5.132, 20.318], [4.812, 7.257, 16.271], [7.812, 8.191, 11.555], [9.454, 1.02, 13.707], [3.903, 1.634, 20.297], [1.045, 7.137, 15.255], [4.417, 3.469, 14.494]]}, "run_times": ["melt and quench of 2 cells with the learned potential PET-MAD, 64 runs (160 atoms): 2,134 to 6,205 s each on 4 vCPUs (AMD EPYC, Intel Xeon).", "r²SCAN relaxation, 126 runs (160 atoms): 122 to 906 s each on 16 vCPUs (AMD EPYC, Intel Xeon).", "HSE06 single point, 4 runs (160 atoms): 405 to 897 s each on 16 vCPUs (AMD EPYC, Intel Xeon)."]}